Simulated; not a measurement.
{"material": "CaZn2Al2", "space_group": "I4/mmm (139)", "method": "Plane-wave PAW DFT in our DFT code, on a perfect, fully ordered crystal, which may really be disordered, or stable only at another pressure or temperature. The main method, r²SCAN, relaxed it at 0 K within its space group, and searched its primitive cell for a lower electronic or magnetic state. Its Fermi surface is in r²SCAN, PBEsol, LAK (the meta-GGA of Lebeda, Aschebrock and Kümmel) and HSE06, all from that structure and any moments, with no further search. Spin–orbit coupling is left out unless it's named. The interpolated bands were cut into sheets at a row of energies, for a thermal mean at 295 K, and Chambers's formula was summed over the electrons' semiclassical orbits on them, without magnetic breakdown. Except in any section on phonons, the scattering isn't calculated. Every state is assumed to have either the same mean free path λ or the same relaxation time, whose size then cancels from the weak-field Hall coefficient.", "definitions": "The Hall tensor R is that of E = (R B) × J, and is negative for electrons. Its mean is a third of its trace. The Hall density is 1/|eR|, from that mean, and counts the carriers only for a single round pocket. ρλ is the resistivity times an equal path, and its mean is that of the mean conductivity. The Hall mobility is the size of the mean R over the mean resistivity, so in an anisotropic metal it mixes directions. It's left out where the anisotropy is extreme, or puts it above the mobility for every choice of axes. The ballistic conductance is per area of the named plane. x lies along a, y in the plane of a and b, and z at right angles to both.", "tests": "Our tests, as shares of a Hall tensor's largest component (or of 0.5e-10 m³/C, if that is more), for assumed scattering: in the main method, finer meshes and sheets moved about 4,000 metals' tensors at 0 K by a median 0.3%, about one in 100 by over 10%, and the worst by 56%. Our own sum over the triangles stands in for the orbits where the usual sheets failed, where ρλ differs over tenfold between directions, or where the tensors at 0 and 295 K lie very far apart. In PBEsol, VASP with BoltzTraP2 repeated 131 cells of up to 8 atoms within a median 2.5% for equal paths and 5% for equal times, though a tenth were over about 20% off, and the worst 73%. The finer settings moved the mean transverse magnetoresistance at 100 T nm by a median 0.3% of itself and up to 20%, where it's over 0.001%. HSE06's k-mesh is twice as coarse as the others', and neither it nor the phonons' meshes were tested.", "lab_check": "Our Hall coefficients missed their lab check, which was fixed beforehand for equal paths. In 15 nonmagnetic compounds at room temperature, two of them silicides and none an aluminide, the main method's differed from the measured ones by a median 59%, with one sign wrong, and 5 of 14 elements' signs were wrong too. For equal times the compounds' differed by 57%, with no sign wrong. With the phonons' own scattering they differed by 39%, with no sign wrong, in the 14 that gave a value. Most of the measurements are of films or were read off figures, and three doubtful ones were left out. Other studies of three of our worst misses, which we looked for only afterwards, differ from those used by up to tenfold and lie nearer to ours, so these figures may overstate our errors up to twofold.", "series": ["Crystals in I4/mmm with 1 Ca, 2 Zn and 2 X in the primitive cell: Hall coefficients"], "doubts": ["Some of these results are doubtful; see the notes after them."], "with_the_phonons'_scattering": "Its phonons weren't calculated, so its stability is unchecked too.", "Hall_coefficient_at_295_K_for_assumed_scattering_1e-10_m3_C": {"r²SCAN": {"equal_mean_free_paths": {"field along a": 1.17, "field along c": 2.48, "mean": 1.61}, "equal_relaxation_times": {"field along a": 0.977, "field along c": 0.352, "mean": 0.768}}, "PBEsol": {"equal_mean_free_paths": {"field along a": 1.08, "field along c": 2.48, "mean": 1.55}, "equal_relaxation_times": {"field along a": 0.911, "field along c": 0.387, "mean": 0.737}}, "LAK": {"equal_mean_free_paths": {"field along a": 1.15, "field along c": 2.5, "mean": 1.6}, "equal_relaxation_times": {"field along a": 0.956, "field along c": 0.413, "mean": 0.775}}, "HSE06": {"equal_mean_free_paths": {"field along a": 1.11, "field along c": 2.53, "mean": 1.58}, "equal_relaxation_times": {"field along a": 0.881, "field along c": 0.483, "mean": 0.748}}}, "its_mean_for_equal_paths": {"sign": "All 4 methods with a value have it positive, though they share that assumption.", "range_across_methods_1e-10_m3_C": 0.06, "as_percent_of_their_mean_size": 3.8}, "from_that_mean": {"r²SCAN": {"sign": "as of holes", "Hall_density_1e22_per_cm3": 3.88, "Hall_density_per_atom": 0.737, "Hall_mobility_for_each_nm_of_path_cm2_V_s": 1.37}, "PBEsol": {"sign": "as of holes", "Hall_density_1e22_per_cm3": 4.03, "Hall_density_per_atom": 0.765, "Hall_mobility_for_each_nm_of_path_cm2_V_s": 1.34}, "LAK": {"sign": "as of holes", "Hall_density_1e22_per_cm3": 3.9, "Hall_density_per_atom": 0.741, "Hall_mobility_for_each_nm_of_path_cm2_V_s": 1.36}, "HSE06": {"sign": "as of holes", "Hall_density_1e22_per_cm3": 3.95, "Hall_density_per_atom": 0.749, "Hall_mobility_for_each_nm_of_path_cm2_V_s": 1.36}}, "by_band_in_r²SCAN_for_equal_paths": {"about": "The bands near the Fermi level, upwards in energy, but for those with next to no part. Two that a screw axis sticks together on a face of the zone count as one.", "bands": [{"percent_of_the_conductivity": 17.7, "part_of_the_mean_Hall_coefficient_1e-10_m3_C": 1.63}, {"percent_of_the_conductivity": 50.8, "part_of_the_mean_Hall_coefficient_1e-10_m3_C": 0.495}, {"percent_of_the_conductivity": 31.5, "part_of_the_mean_Hall_coefficient_1e-10_m3_C": -0.517}]}, "magnetoresistance": {"about": "The rise of the resistivity in a field, in % and to no finer than 0.001, for equal paths. It depends only on the field times the path. A mean is over fields and currents along x, y and z. These values have no lab check.", "transverse_mean": {"r²SCAN": {"100 T nm": 1.2, "1000 T nm": 33.0}, "PBEsol": {"100 T nm": 1.4, "1000 T nm": 34.0}, "LAK": {"100 T nm": 1.2, "1000 T nm": 32.0}, "HSE06": {"100 T nm": 1.3, "1000 T nm": 33.0}}, "longitudinal_mean": {"r²SCAN": {"100 T nm": 0.64, "1000 T nm": 12.0}, "PBEsol": {"100 T nm": 0.75, "1000 T nm": 13.0}, "LAK": {"100 T nm": 0.64, "1000 T nm": 13.0}, "HSE06": {"100 T nm": 0.68, "1000 T nm": 13.0}}, "in_r²SCAN_at_100_T_nm": {"field along x": {"current along x": 0.56, "current along y": 0.94, "current along z": 1.8}, "field along y": {"current along x": 0.94, "current along y": 0.56, "current along z": 1.8}, "field along z": {"current along x": 0.97, "current along y": 0.97, "current along z": 0.81}}}, "Fermi_surface": {"r²SCAN": {"rho_lambda_1e-16_ohm_m2": {"along a": 11.3, "along c": 12.6, "mean": 11.7}, "mean_speed_1e5_m_s": 9.7, "ballistic_conductance_1e15_S_m2": {"(001)": 0.572, "(100)": 0.634, "(110)": 0.637, "(101)": 0.659, "(111)": 0.645}}, "PBEsol": {"rho_lambda_1e-16_ohm_m2": {"along a": 11.2, "along c": 12.3, "mean": 11.6}, "mean_speed_1e5_m_s": 9.27, "ballistic_conductance_1e15_S_m2": {"(001)": 0.586, "(100)": 0.64, "(110)": 0.647, "(101)": 0.666, "(111)": 0.654}}, "LAK": {"rho_lambda_1e-16_ohm_m2": {"along a": 11.3, "along c": 12.6, "mean": 11.7}, "mean_speed_1e5_m_s": 9.92, "ballistic_conductance_1e15_S_m2": {"(001)": 0.573, "(100)": 0.634, "(110)": 0.636, "(101)": 0.659, "(111)": 0.644}}, "HSE06": {"rho_lambda_1e-16_ohm_m2": {"along a": 11.3, "along c": 12.5, "mean": 11.7}, "mean_speed_1e5_m_s": 10.8, "ballistic_conductance_1e15_S_m2": {"(001)": 0.575, "(100)": 0.638, "(110)": 0.64, "(101)": 0.664, "(111)": 0.648}}}, "at_0_K": {"Hall_coefficient_1e-10_m3_C": {"r²SCAN": {"equal_mean_free_paths": {"field along a": 1.17, "field along c": 2.48, "mean": 1.6}, "equal_relaxation_times": {"field along a": 0.965, "field along c": 0.354, "mean": 0.761}}}, "largest_change_of_a_component_with_finer_meshes_and_sheets_in_r²SCAN": {"equal_mean_free_paths": {"1e-10_m3_C": 0.002, "percent_of_the_largest_component": 0.1}, "equal_relaxation_times": {"1e-10_m3_C": 0.003, "percent_of_the_largest_component": 0.3}}}, "copper_calculated_likewise": {"Hall_coefficient_at_295_K_1e-10_m3_C": {"with_the_phonons'_scattering": {"r²SCAN": -0.399, "PBEsol": -0.389, "RPBE": -0.477}, "equal_mean_free_paths": {"r²SCAN": -0.357, "PBEsol": -0.358, "LAK": -0.35, "HSE06": -0.375}, "equal_relaxation_times": {"r²SCAN": -0.452, "PBEsol": -0.453, "LAK": -0.444, "HSE06": -0.472}}, "transverse_magnetoresistance_at_100_T_nm_percent": {"r²SCAN": 0.027, "PBEsol": 0.027, "LAK": 0.027, "HSE06": 0.028}}, "structure_in_r²SCAN": {"conventional_cell": {"lengths_A": [4.1043, 4.1043, 11.2719], "angles_deg": [90.0, 90.0, 90.0]}, "primitive_vectors_A": [[-2.0522, 2.0522, 5.6359], [2.0522, -2.0522, 5.6359], [2.0522, 2.0522, -5.6359]], "fractional_sites": [["Ca", 0.0, 0.0, 0.0], ["Zn", 0.3909, 0.3909, 0.0], ["Zn", 0.6091, 0.6091, 0.0], ["Al", 0.75, 0.25, 0.5], ["Al", 0.25, 0.75, 0.5]]}, "notes_on_the_results": {"doubts": ["In HSE06 the program warned of a possible lower state, with a gap or unpaired spins, though true metals can get that warning too. None was searched for."]}, "run_times": ["r²SCAN relaxation of the crystal, with a search for lower electronic states, in our DFT code (5 atoms): 265 s on 32 vCPUs (Intel Xeon).", "r²SCAN Fermi sheets at 295 K, with their orbits in a magnetic field, in our DFT code (5 atoms): 541 s on 16 vCPUs (AMD EPYC 9755).", "r²SCAN Fermi sheets at 0 K, with their orbits in a magnetic field, in our DFT code, 2 runs (5 atoms): 60 to 102 s each on 16 vCPUs (Intel Xeon).", "PBEsol Fermi sheets at 295 K, with their orbits in a magnetic field, in our DFT code (5 atoms): 151 s on 16 vCPUs (AMD EPYC).", "LAK Fermi sheets at 295 K, with their orbits in a magnetic field, in our DFT code (5 atoms): 228 s on 16 vCPUs (Intel Xeon).", "HSE06 Fermi sheets at 295 K, with their orbits in a magnetic field, in our DFT code (5 atoms): 361 s on 16 vCPUs (Intel Xeon)."]}